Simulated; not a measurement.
{"formula": "ZrFeSb", "space_group": "P6_3mc", "property": "magnetic moments under pressure", "method": {"name": "r²SCAN, from cells of slightly less and more volume with the shape and atoms relaxed, at 0 K", "program": "dft", "known_error": "In our tests of r²SCAN on three strongly magnetic metals, the net moment's fall with pressure was within 12% of the measured one in two of them, but three times too small in YFe₂, and in 29 crystals whose d ln m/d ln V was 1 or more, another meta-GGA found no magnetic order in half, and typically differed by a factor of two in the rest."}, "notes": ["The values leave out spin–orbit coupling.", "The remaining notes are on the crystal's structure and ground state.", "r²SCAN puts the magnetic metals Cr, Fe and Co too low in energy beside many of their compounds, so one that has been made can seem unstable, most of all where that element is among its competing phases.", "A non-collinear magnetic order, of which none was calculated, may be lower.", "r²SCAN can give a metal moments that are too large, or that the real one lacks, and can choose the wrong order."], "caution": "The crystal's structure or ground state is in some doubt; see the notes after the results.", "structure": {"cell": {"a": 4.383, "c": 6.817}, "sites": [["Zr", "2a", 0, 0, 0], ["Fe", "2b", "1/3", "2/3", 0.147], ["Sb", "2b", "1/3", "2/3", 0.7513]], "relaxed_in": "r²SCAN", "starting_structure": "a calculated one from the Open Quantum Materials Database"}, "values": {"log_moment_slope_with_log_volume": 1.34, "hydrostatic_bulk_modulus_GPa": 107}, "ground_state": {"method": "r²SCAN", "program": "dft", "energy_above_hull_meV_per_atom": 140, "magnetic_order": "antiferromagnetic"}, "notes_on_the_results": {"notes": ["With 2% less and more volume (steps of 0.02 in ln V), and the shape and atoms relaxed, in the same magnetic order, the pressure changes by +2.23 and −2.03 GPa, which is a bulk modulus of 107 GPa. Each 1% of volume changes a by 0.24% and c by 0.52%.", "The integral of the spin density's size, which is 0.91 μB per atom, changes by −2.73% when squeezed and by +2.64% when stretched, so d ln m/d ln V is 1.34.", "The remaining notes are on the crystal's structure and ground state.", "Another structure of this formula, one built by analogy with a form of ZrNiSb, in space group Pnma, lies 25 meV per atom below the crystal.", "In its magnetic order, a distortion strains the crystal by up to 0.6% and shifts atoms by up to 0.02 Å, which is averaged out in the structure that is given."]}, "run_times": {"this_property": ["r²SCAN relaxation in a fixed cell, 6 runs (12 atoms, 400 k-points, spin-polarised): from 29 s (3 steps) to 48 s (2 steps) on 16 vCPUs, summing to 3.6 min."]}}